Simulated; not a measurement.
{"formula": "Y8NiAg2", "space_group": "Cm", "property": "electric field gradients and quadrupole couplings", "method": {"name": "r²SCAN", "program": "our DFT code", "known_error": "These runs use our DFT code's usual PAW data, as the ground state did."}, "notes": ["The gradients are for atoms at rest. Vzz is the tensor's principal value of largest size. A coupling is the size of eQVzz/h, for the isotope's tabulated quadrupole moment Q (Stone, IAEA, INDC(NDS)-0833, 2021). A site's number counts its element's sites in the structure's order.", "The gradients are those of the magnetic state, whose order, uneven filling of the orbitals or slight distortion can give a site a gradient or an asymmetry that the structure's symmetry forbids. Where it makes a site's atoms differ, the largest is given. An NQR line leaves out the hyperfine field of that order, which would split it."], "caution": "Some of these results are doubtful; see the notes after them.", "structure": {"cell": {"a": 7.367, "b": 16.248, "c": 6.041, "beta": 121.69}, "sites": [["Y", "2a", 0, 0, 0], ["Y", "2a", 0.4642, 0, 0.6644], ["Y", "4b", 0.0075, 0.1153, 0.5177], ["Y", "4b", 0.2356, 0.3025, 0.8559], ["Y", "4b", 0.4673, 0.1129, 0.1786], ["Ni", "2a", 0.7434, 0, 0.1706], ["Ag", "4b", 0.241, 0.2225, 0.3558]], "relaxed_in": "r²SCAN", "starting_structure": "a calculated one from the Alexandria database"}, "values": {"sites": {"Y1": {"Vzz_1e21_V_per_m2": -3.18, "asymmetry": 0.31}, "Y2": {"Vzz_1e21_V_per_m2": -4.03, "asymmetry": 0.71}, "Y3": {"Vzz_1e21_V_per_m2": -2.16, "asymmetry": 0.53}, "Y4": {"Vzz_1e21_V_per_m2": 4.1, "asymmetry": 0.51}, "Y5": {"Vzz_1e21_V_per_m2": -5.98, "asymmetry": 0.83}, "Ni": {"Vzz_1e21_V_per_m2": -7.26, "asymmetry": 0.53, "Vzz_axis": "along b", "isotope": "61Ni", "quadrupole_coupling_size_MHz": 28.4, "highest_NQR_line_MHz": 14.9}, "Ag": {"Vzz_1e21_V_per_m2": 3.58, "asymmetry": 0.45}}}, "ground_state": {"method": "r²SCAN", "program": "our DFT code", "energy_above_hull_meV_per_atom": 92, "magnetic_order": "ferromagnetic", "kind_of_order_is_decided_in_this_method": false}, "notes_on_the_results": {"notes": ["The gradient at Ni is less sure than the known error says. In our repeats of gradients over 0.3 × 10²¹ V/m² that passed our other checks, our DFT code's and VASP's sizes differed by over a quarter at 17 of 48 sites of Ni, against 4% of the sites of most other elements.", "At Y1, Y2, Y3, Y4, Y5 and Ag, a coarser mesh of k-points may change the gradient by up to a quarter, or by 0.04 × 10²¹ V/m² where it is small.", "Where the asymmetry is near 1, Vzz's sign and axis say little.", "The remaining notes are on the crystal's structure and ground state.", "The magnetic order is undecided, since the lowest states are too close to rank with confidence. DFT often gives a metal weak moments that the real one lacks, so this one's may not be real."]}, "run_times": {"this_property": ["Our DFT code, r²SCAN single point with electric field gradients (11 atoms, 648 k-points, spin-polarised): 7.6 min on 16 vCPUs (Intel Xeon).", "Our DFT code, r²SCAN single point with electric field gradients on a coarser k-mesh as a check (11 atoms, 325 k-points, spin-polarised): 3.4 min on 16 vCPUs (Intel Xeon).", "Together these used 2.9 vCPU-hours."]}}